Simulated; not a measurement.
{"formula": "FeNi3", "space_group": "Pm-3m", "property": "the elastic constants, and the bulk, shear and Young's moduli", "method": {"name": "small strains, starting from the crystal as relaxed in PBEsol", "program": "our DFT code", "run_in": "PBEsol", "as_run": ["Our DFT code strained the relaxed crystal, in PBEsol."], "in_general": "The cell is strained slightly along each independent direction, its atoms are relaxed, and the elastic constants are read from the stresses, in the ground state's own method and magnetic order. The moduli are Hill's means for a dense polycrystal at 0 K. They say how a perfect crystal gives at first, and nothing of when it yields or breaks. Our DFT code, VASP or ABINIT gives the forces and stresses, and our own scripts fit the constants to them. Outside our DFT code they also relax the atoms, and they correct VASP's stress for its cutoff."}, "notes": ["Our DFT code strained the relaxed crystal, in PBEsol."], "values": {"bulk_modulus_in_GPa": 225, "shear_modulus_in_GPa": 110, "Young's_modulus_in_GPa": 283}, "structure": {"cell": {"a": 3.489}, "sites": [["Fe", "1a", 0, 0, 0], ["Ni", "3c", 0, 0.5, 0.5]], "relaxed_in": "PBEsol", "starting_structure": "a measured one from the Crystallography Open Database"}, "notes_on_the_results": {"notes": ["Elastic constants in GPa (atoms relaxed under strains of about 2%): C₁₁ = 317, C₁₂ = 180, C₄₄ = 150.", "A polycrystal, by Hill's mean: bulk modulus 225 GPa, shear modulus 110 GPa, Young's modulus 283 GPa, Poisson's ratio 0.29."]}, "run_times": {"this_calculation": ["Our DFT code, PBEsol relaxation in a fixed cell for the elastic constants, 3 runs (4 atoms, 21×21×21 k-mesh, spin-polarised, 1 step): 7 to 64 s each on 16 vCPUs, summing to 1.8 min."]}}